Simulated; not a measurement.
{"formula": "Cu2SiS3", "space_group": "Cmc2_1", "property": "point defect", "of": {"defect": "Si on S's site", "site": ["S", "4a", 0, 0.3448, 0.8429]}, "method": {"name": "r²SCAN supercell at one k-point, searched from several starting structures in PBEsol, corrected for its size, and set against HSE06's band edges, with the energies of the states that are stable or nearly so from a larger supercell of 144 atoms", "program": "VASP 6.6.1, with our DFT code for the band edges and the permittivity, and pydefect 0.10.1 for the correction", "known_error": "This sort of defect wasn't checked systematically, but donors' levels deeper than 0.1 eV were 0.4 eV from measured ones on average, and anion vacancies' 0.6 eV; formation energies were 0.5 eV off for Schottky and Frenkel pairs, nearly all in halides, and a like calculation of neutral oxygen vacancies was 0.8 eV off; those tests had no larger supercell."}, "notes": ["Only the nearest neighbours are listed, so longer bonds may be left out. An element's sites are numbered in the order in which the structure lists them.", "The remaining notes are on the crystal's structure and ground state.", "r²SCAN puts Cu's and Ag's filled d levels too high, so such a compound's gap is typically 0.6 to 1.1 eV too narrow, and can close."], "caution": "Some of these results are doubtful; see the notes after them.", "values": {"host_band_gap_eV": 2.39, "stable_charges": [0, -1, -2], "further_charges_may_be_stable": true, "transition_levels": [{"charges": "0/-1", "above_valence_band_eV": 1.06, "below_conduction_band_eV": 1.33}, {"charges": "-1/-2", "above_valence_band_eV": 1.9, "below_conduction_band_eV": 0.49}], "formation_energy_with_fermi_level_at_valence_band_top_eV": {"0": 1.73, "-1": 2.79, "-2": 4.69}, "formation_energy_with_fermi_level_in_mid_gap_eV": 1.59, "growth_for_these_energies": {"favours_the_defect": "most", "chemical_potentials_from_elements_at_0_K_eV": {"Si": -0.28, "S": -1.0}, "in_equilibrium_with": ["the phases into which the crystal would decompose, in its place", "solid Cu₄Si from our own calculations", "solid SiS₂ from the Materials Project"]}, "unpaired_electrons": {"0": 0, "-1": 1, "-2": 0}, "capture_of_a_carrier": {"charge_before": 0, "captures": "electron", "zero_phonon_line_eV": 1.33, "relaxation_energy_eV": 0.12, "mean_phonon_energy_meV": null, "huang_rhys_factor": null, "classical_barrier_to_nonradiative_capture_eV": null, "emission_peak_if_radiative_eV": 1.22, "emission_width_at_300_K_eV": 0.18}}, "structure": {"cell": {"a": 10.912, "b": 6.351, "c": 6.043}, "sites": [["Cu", "8b", 0.1614, 0.1638, 0], ["Si", "4a", 0, 0.3309, 0.471], ["S", "4a", 0, 0.3448, 0.8429], ["S", "8b", 0.1616, 0.177, 0.375]], "relaxed_in": "r²SCAN", "starting_structure": "a calculated one from the Materials Project"}, "ground_state": {"method": "r²SCAN", "program": "our DFT code", "energy_above_hull_meV_per_atom": 8, "magnetic_order": "none"}, "notes_on_the_results": {"notes": ["Charges from 0 to −2 were calculated, in a supercell of 72 atoms whose images lie 10.9 Å apart. There, at one mean-value k-point, away from Γ, VASP relaxed 55 defect structures with PBEsol, and then, with r²SCAN, the best at each charge that the defect held. A relaxation stops, often at its first step in the second functional, once it is predicted to gain under 4 meV more in the first or 8 meV in the second, and that gain is counted. One that runs out of steps may have up to 50 meV left. The size correction (after Kumagai and Oba) uses a static permittivity of 9.0 to 10.6 by axis. Each of two sites of S had its own search through the charges. The numbers here are for the site S1, on which the defect costs least in r²SCAN, to within 0.05 eV, at a charge of 0.", "Aligned by the mean electrostatic potential, HSE06's valence-band top lies 0.74 eV below r²SCAN's, and its conduction-band bottom 0.09 eV above r²SCAN's, whose gap is 1.55 eV with the supercell's settings. Unless it is said below, a deep level stays put while those edges move, so its depth changes by that edge's shift.", "With r²SCAN, VASP also relaxed the states that are stable or nearly so in a larger supercell, of 144 atoms whose images lie 14.0 Å apart, and corrected them likewise. That changed their energies by +0.10 eV at 0, +0.01 eV at −1 and −0.15 eV at −2. The results include those changes, while the structures, the relaxation that follows a capture and any other state's energy are the first cell's. Counting from the valence-band top, the first cell alone gave (0/−1) at 1.14 eV; (−1/−2) at 2.07 eV. A still larger cell might move (−1/−2) by up to as much again, either way.", "At a charge of −2, it has 2 Si at 2.21 to 2.25 Å and 2 Cu at 2.24 Å, where S had 2 Si at 2.20 to 2.25 Å and 2 Cu at 2.31 Å. At a charge of −1, with one unpaired electron and 62% of the atoms' spin on one Si and two Cu, it has 2 Si at 2.26 to 2.29 Å and 2 Cu at 2.27 to 2.30 Å, where S had 2 Si at 2.20 to 2.25 Å and 2 Cu at 2.31 Å. At a charge of 0, it has 2 Cu at 2.28 to 2.35 Å and 2 Si at 2.31 Å, where S had 2 Si at 2.20 to 2.25 Å and 2 Cu at 2.31 Å.", "These energies put the crystal 8 meV per atom above its competing phases of other formulas, which is within the functional's error, so it is taken as level with them, which narrows the chemical potentials' range or fixes them.", "At a charge of 0 the defect can capture an electron from the conduction-band bottom, which frees 1.33 eV. The atoms then move, by 1.2 amu^½ Å in mass-weighted distance, and give 0.12 eV to phonons, so the emission peaks at 1.22 eV. Of that relaxation, 0.04 eV is the correction for the cell's size, mostly for the ions' polarisation beyond it. The motion and its forces are only those within the cell. They relax too little within the cell for the phonons' energy to be told from noise, but by a classical estimate the band is 0.18 eV wide at half its height at 300 K. As it came, that energy is 43 meV, for a Huang–Rhys factor of 2.7, which is only for information. The two states' parabolas cross 3.2 eV up, which is the classical barrier to capture without light. Any error in HSE06's gap passes into these energies. With so little relaxation the barrier can't be told from noise either. In our tests in GaN, this method's emission peaks were 0.15 to 0.9 eV too low.", "No run was made at a positive charge, since the search stops where PBEsol shows no level of the defect's own for more holes, so such a state isn't ruled out.", "The levels on the other site are only for information, and are from r²SCAN's energies in the first supercell, counted from HSE06's valence-band top. On S2 it costs 1.08 eV more in mid-gap, and has (+1/0) at 0.76 eV; (0/−1) at 1.51 eV; (−1/−2) at 2.08 eV.", "These further numbers aren't settled. At a charge of −1 the search for a trapped hole found one that is bound by 1.64 eV, but only 24% of it lies on its leading atom. The distortion that traps the hole costs 0.16 eV, so that its light would peak at 0.59 eV.", "With the Fermi level less than 0.05 eV below the conduction-band bottom its energy is below zero, so it would form until it had pushed the Fermi level back.", "Another form of this crystal is 2 meV per atom lower, so this one may be unstable to a distortion that this supercell can't hold."]}, "run_times": {"this_property": ["Our DFT code, r²SCAN single point (12 atoms, 48 k-points): 7 s on 4 vCPUs (AMD EPYC).", "Our DFT code, HSE06 single point with band energies (12 atoms, 60 k-points, bands at 7 k-points): 1.8 min on 16 vCPUs (AMD EPYC).", "Our DFT code, r²SCAN single point with band energies (12 atoms, 90 k-points, bands at 4 k-points): 15 s on 4 vCPUs (AMD EPYC).", "Our DFT code, r²SCAN DFPT Γ-point phonons, permittivity and Born charges with their ground state (12 atoms, 72 k-points, further k-points of its own for the field's response): 42 s on 16 vCPUs (AMD EPYC).", "pydefect, finite-size charge corrections, 46 runs: 2 to 5 s each on 4 vCPUs, summing to 2.0 min.", "Its runs, timed or not, include those on the perfect crystal, and any on an element, but not those behind its hull of competing phases."]}}